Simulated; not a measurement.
{"formula": "RbTlMn2Br8", "space_group": "P-3", "property": "relaxed structure and formation energy", "method": {"name": "r²SCAN+U+rVV10 (U = 1.7 eV on Mn)", "program": "dft", "known_error": "On oxides and halides with a U in our tests, it missed measured formation enthalpies by 0.03 eV per atom and volumes by 2% on average. Its competing phases and elements may have used any of our builds. Put on one zero, their energies agreed within 0.13 meV per atom in nine of ten, but about one magnetic run in fifty ended in another state."}, "notes": ["A learned potential took the relaxation's first steps, and DFT finished it. No distortion of lower symmetry was looked for, except any that an order of spins or orbitals brings, so the crystal may be unstable against one.", "The values with spin–orbit coupling rest on a further run, with no atom moved and the spins started along c. All the others leave it out.", "The hull is built from a list of measured and predicted phases of these elements, in the same method. Most of those were relaxed by a learned potential and then loosely by DFT, which in a few left the potential's cell as it was.", "The energies of the metals with a U, and of O₂, F₂ and Cl₂, each have a shift that is fitted to measured formation enthalpies.", "A label such as Br1 counts that element's sites, in the structure's order.", "The formation energy is relative to bcc Rb, hcp Tl, Mn's fitted energy and solid Br₂.", "Our list of phases has no other structure of this formula, so none was compared.", "Its gap is called direct or indirect in the zone of the magnetic cell, which is twice as large as the crystal's primitive cell and folds its bands.", "In our tests on five chlorides and bromides, the gap in r²SCAN with a U was up to 1.5 eV too narrow.", "r²SCAN+U+rVV10 can choose the wrong magnetic order, or give one to a crystal that really has none."], "values": {"formation_energy_eV_per_atom": -1.099, "energy_above_hull_meV_per_atom": 73, "band_gap_eV": 1.05, "gap_is_direct": false, "least_direct_gap_eV": 1.11, "density_g_per_cm3": 4.51, "volume_Å3_per_atom": 31.9, "magnetic_order": "antiferromagnetic", "kind_of_order_is_decided_in_this_method": true, "net_moment_μB_per_formula_unit": 0.0, "formation_energy_with_spin_orbit_eV_per_atom": -1.09, "band_gap_with_spin_orbit_eV": 1.03, "dimensions_of_bonding": 3, "is_polar": false, "nearest_neighbours_Å": {"Mn–Br": 2.43, "Tl–Br": 2.77, "Rb–Br": 3.85}, "neighbours": {"Rb": "12 Br (6 at 3.85 and 6 at 3.91 Å) [RbBr₁₂ cuboctahedron]", "Tl": "6 Br at 2.77 Å [TlBr₆ octahedron]", "Mn": "4 Br (1 at 2.43 and 3 at 2.54 Å) [MnBr₄ tetrahedron]", "Br1": "1 Mn at 2.43 Å and 3 Rb at 3.91 Å", "Br2": "1 Mn at 2.54 Å, 1 Tl at 2.77 Å (Mn–Br–Tl 119°) and 1 Rb at 3.85 Å"}, "lowest_mixture_of_other_formulas": [{"formula": "MnBr2", "space_group": "P-3m1", "share_of_atoms": 0.5, "formation_energy_eV_per_atom": -1.259, "structure_is_from": "the Materials Project"}, {"formula": "Rb3Tl2Br9", "space_group": "P2_1/c", "share_of_atoms": 0.389, "formation_energy_eV_per_atom": -1.229, "structure_is_by_analogy": true}, {"formula": "TlBr3", "space_group": "C2/m", "share_of_atoms": 0.111, "formation_energy_eV_per_atom": -0.577, "structure_is_by_analogy": true}], "energy_above_that_mixture_meV_per_atom": 73}, "structure": {"cell": {"a": 6.78, "c": 9.615}, "sites": [["Rb", "1a", 0, 0, 0], ["Tl", "1b", 0, 0, 0.5], ["Mn", "2d", "1/3", "2/3", 0.253], ["Br", "2d", "1/3", "2/3", 0.0001], ["Br", "6g", -0.0289, 0.3112, 0.3276]], "relaxed_in": "r²SCAN+U+rVV10 (U = 1.7 eV on Mn)", "before_relaxation": {"source": "a calculated one from the Alexandria database", "space_group": "P-3", "cell": {"a": 7.139, "c": 10.28}, "sites": [["Rb", "1a", 0, 0, 0], ["Tl", "1b", 0, 0, 0.5], ["Mn", "2d", "1/3", "2/3", 0.2357], ["Br", "2d", "1/3", "2/3", 0.0055], ["Br", "6g", 0.0106, 0.3427, 0.3]]}}, "notes_on_the_results": {"notes": ["Through its 6 Br, Tl shares corners with 6 Mn. Through its 4 Br, Mn shares corners with 3 Tl. That count leaves out Rb.", "Occupations of the d shells' natural orbitals, out of 1 for each spin, with U = 1.7 eV on Mn: Mn, majority 1.00 × 2, 0.99 × 3 and minority 0.09, 0.07 × 2, 0.03 × 2."]}, "run_times": {"relaxation_and_ground_state": ["The learned potential PET-OMat, first guess at the structure, which DFT may not use (12 atoms): 11 s on 4 vCPUs (AMD EPYC).", "r²SCAN+U+rVV10 single point, 4 runs (12 atoms, spin-polarised): from 30 s to 37 s (both of those: 36 k-points, light settings) on 4 vCPUs (Intel Xeon), summing to 2.1 min.", "r²SCAN+U+rVV10 single point, 8 runs (spin-polarised): from 10 s (12 atoms, 4×4×4 k-mesh, light settings) to 33 s (24 atoms, 32 k-points, light settings) on 16 vCPUs (Intel Xeon), summing to 2.8 min.", "r²SCAN+U+rVV10 search for the lowest filling of the orbitals (12 atoms, 9 k-points, spin-polarised, light settings): 50 s on 4 vCPUs (Intel Xeon).", "r²SCAN+U+rVV10 relaxation, 5 runs (spin-polarised): from 14 s (12 atoms, 48 k-points, 2 steps) to 58 s (24 atoms, 72 k-points, 4 steps) on 16 vCPUs (Intel Xeon), summing to 2.9 min.", "r²SCAN+U+rVV10 single point with band energies, 4 runs (24 atoms, spin-polarised): from 24 s (12 k-points, bands at 15 k-points) to 1.7 min (72 k-points, bands at 83 k-points) on 16 vCPUs (Intel Xeon), summing to 4.7 min.", "r²SCAN+U+rVV10+SOC single point with band energies (24 atoms, 12 k-points, bands at 15 k-points): 54 s on 16 vCPUs (Intel Xeon).", "Together these used 3.2 vCPU-hours."]}}